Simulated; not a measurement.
{"formula": "Pr2US5", "space_group": "Pnma", "property": "band gap", "method": {"name": "HSE06, without phonons or spin–orbit coupling", "program": "our DFT code", "known_error": "We have no test on such magnets, and in our tests on four magnetic dioxides of actinides HSE06 missed the measured gap by 0.3 eV on average."}, "notes": ["Real 4f levels can lie within the gap, and absorb light below it.", "HSE06 with spin–orbit coupling isn't set up here for magnets.", "Spin–orbit coupling, which is left out, splits a partly filled f shell, and may change this gap markedly.", "The remaining notes are on the crystal's structure and ground state.", "Pr is calculated as trivalent, with its 4f electrons held in the core, so their moment and levels are left out. Its PAW file is pslibrary's, regenerated with an added f projector that was set by agreement with VASP.", "A partly filled 5f shell has several states in r²SCAN, and a calculation can end in one that is up to 0.1 eV per atom above the lowest, with another gap and another ranking of the magnetic orders.", "The ground state's moments on uranium are the spins alone, without the orbital moments that spin–orbit coupling brings. The real moments on uranium, and their order, may be quite different, or they may vanish.", "r²SCAN puts the filled 5f levels of uranium too high and the empty ones too low, so the real gap may be much wider than r²SCAN's.", "The ground state's band edges weren't searched for again with spin–orbit coupling, so its gap with that may be too wide. The ground state's two gaps alone don't show whether spin–orbit coupling has inverted the bands.", "The ground state's values with spin–orbit coupling are our DFT code's without it, plus the changes that VASP finds in r²SCAN, since our DFT code can't add it with our PAW files that hold 4f electrons in the core.", "r²SCAN can choose the wrong magnetic order, or give one to a crystal that really has none."], "caution": "The crystal's structure or ground state is in some doubt; see the notes after the results.", "values": {"band_gap_eV": 1.54, "gap_type": "direct", "valence_top_at": "Γ", "conduction_bottom_at": "Γ", "least_direct_gap_eV": 1.54, "band_gap_with_spin_orbit_eV": null}, "structure": {"cell": {"a": 11.967, "b": 8.201, "c": 7.58}, "sites": [["Pr", "8d", 0.1765, 0.0003, 0.0238], ["U", "4c", 0.0099, 0.25, 0.5713], ["S", "4c", 0.0011, 0.25, 0.9543], ["S", "4c", 0.1859, 0.25, 0.3317], ["S", "4c", 0.2869, 0.25, 0.8051], ["S", "8d", 0.0944, 0.5402, 0.6615]], "relaxed_in": "r²SCAN", "starting_structure": "a calculated one from the Materials Project"}, "ground_state": {"method": "r²SCAN", "program": "our DFT code", "energy_above_hull_meV_per_atom": 0, "band_gap_eV": 0.27, "band_gap_with_spin_orbit_eV": 0.08, "magnetic_order_without_4f_moments": "ferromagnetic", "kind_of_order_is_decided_in_this_method": false}, "notes_on_the_results": {"notes": ["Both edges belong to the majority spin.", "The remaining notes are on the crystal's structure and ground state.", "The magnetic order is undecided, since the lowest states are too close to rank with confidence.", "The gap depends on the order: in r²SCAN and on the same k-points, another state, with opposed spins and no net moment, has a gap that is 0.10 eV wider."]}, "run_times": {"this_property": ["Our DFT code, HSE06 single point with band energies, 2 runs (32 atoms, 12 k-points, bands at 6 k-points, spin-polarised): 16 to 28 min each on 32 vCPUs (AMD EPYC).", "Our DFT code, PBEsol+U single point, 2 runs (32 atoms, 4 k-points, spin-polarised): 29 to 84 s each on 4 vCPUs (AMD EPYC).", "Our DFT code, PBEsol+U search for the lowest filling of the orbitals (32 atoms, 4 k-points, spin-polarised, light settings): 59 s on 4 vCPUs (AMD EPYC).", "Together these used 24 vCPU-hours."]}}